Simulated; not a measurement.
{"formula": "Ru", "space_group": "Fmm2", "property": "plasma frequency and Fermi velocity", "method": {"name": "r²SCAN", "program": "The DFT code and BoltzTraP2 26.3.1", "known_error": "In our tests on 28 metals, its plasma frequencies missed the measured ones by 13% in the median and were mostly too high, most of all in the magnets Fe and FeSn, at 1.7 and 2.6 times the measured."}, "notes": ["BoltzTraP2 interpolated the bands from 5741 irreducible k-points. The sums over the Fermi surface are at 300 K, without spin–orbit coupling. The plasma frequency is Drude's, unscreened. All electrons are taken to have one mean free path λ, which isn't calculated. Correlations that make electrons heavier are left out."], "structure": {"cell": {"a": 2.702, "b": 13.008, "c": 4.66}, "sites": [["Ru", "4a", 0, 0, 0], ["Ru", "8c", 0, 0.161, 0.3253]], "relaxed_in": "r²SCAN", "starting_structure": "a calculated one from the Alexandria database"}, "values": {"plasma_frequency_eV": 7.85, "rms_fermi_velocity_1e5_m_per_s": 6.61, "resistivity_times_mean_free_path_1e-16_ohm_m2": 5.55, "lowest_plasma_frequency_eV": 5.39, "highest_plasma_frequency_eV": 9.03, "resistivity_times_mean_free_path_along_best_axis_1e-16_ohm_m2": 4.08, "resistivity_times_mean_free_path_along_worst_axis_1e-16_ohm_m2": 10.3}, "measured": ["Measured on Ru (P63/mmc): product of resistivity and mean free path 5.06 10⁻¹⁶ Ω m² (film, by Fuchs' model, Fuchs-Sondheimer fit of resistivity against thickness)."], "ground_state": {"method": "r²SCAN", "program": "dft", "energy_above_hull_meV_per_atom": 116, "magnetic_order": "none"}, "notes_on_the_results": {"notes": ["The plasma frequency is 9.03 eV along a, 8.61 along c and 5.39 along b, with a root mean square of 7.85. On their own k-mesh, these sums have 0.74 states per eV and atom at the Fermi level.", "The resistivity times λ is 4.08 × 10⁻¹⁶ Ω m² along a, 5.03 along c and 10.3 along b, with a harmonic mean of 5.55.", "The remaining notes are on the crystal's structure and ground state.", "Another structure of this formula, a measured one (COD 9017842) in space group P6_3/mmc, lies 114 meV per atom below the crystal."]}, "run_times": {"this_property": ["r²SCAN single point with band energies, 5 runs (3 atoms, 1,125 k-points): from 12 s (bands at 322 k-points) to 18 s (bands at 320 k-points) on 4 vCPUs (AMD EPYC), summing to 73 s.", "r²SCAN single point with band energies, 4 runs (3 atoms, 1,125 k-points): from 12 s (bands at 1,914 k-points) to 20 s (bands at 2,088 k-points) on 16 vCPUs (AMD EPYC), summing to 66 s.", "BoltzTraP2, band interpolation and Boltzmann transport, 3 runs (3 atoms, 7 bands): from 17 s (792 irreducible k-points) to 49 s (2,088 irreducible k-points) on 4 vCPUs (Intel Xeon), summing to 89 s.", "BoltzTraP2, band interpolation and Boltzmann transport (3 atoms, 7 bands, 5,741 irreducible k-points): 1.8 min on 32 vCPUs (Intel Xeon).", "Together these used 87 vCPU-minutes."]}}